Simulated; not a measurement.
{"material": "amorphous HfSiO₄", "defect": "P in place of Hf", "method": "These results are calculated by density functional theory, in the hybrid HSE06 unless a key names another functional. The film is modelled by 6 periodic cells, with no surface, which were chosen from 8 for a low energy, a wide gap and few dangling bonds. First the learned potential PET-MAD-S 1.6 quenched them from the melt at about 70 K/ps, with springs to keep hot anions from pairing. r²SCAN then aged each by keeping whichever of over 100 local disturbances lowered it, and r²SCAN+rVV10 relaxed it to zero stress. Plain r²SCAN then relaxed its atoms once more. Each site is a random Hf atom of a cell. The film only relaxes about the defect, and isn't melted or annealed with it, so an impurity that was there during growth may be bonded otherwise. Our plane-wave PAW DFT code relaxed each charge at fixed volume and spin, first in r²SCAN (500 eV) from distorted starts and from the neighbouring charges' structures, and then in HSE06 (450 eV) from the best of those, at Γ. Spin–orbit coupling and zero-point motion are left out. Charged cells have Kumagai and Oba's correction, and vertical levels that of Gake et al., both in our own code, with the film's dielectric constants from perturbation theory in r²SCAN, at Γ in one to three of its cells.", "known_error": "In our tests, mostly on vacancies, H and main-group guests in oxides and nitrides, a site's thermodynamic level in HSE06 moved by 0.05 eV in VASP at the same structures (root mean square), by 0.2 in a cell four times as large, and by 0.2 with 60% more starts, which moved a mean of six sites by 0.1. Most hardly moved, and a few by 1 eV or more. Those starts moved HSE06's vertical levels by 0.4 eV, and formation energies in both HSE06 and r²SCAN by 0.2, apart from two sites in Si₃N₄. Where we compared them, HSE06's gaps of such cells lay from about 1.5 eV under measured ones (SiO₂ and AlN) to about 1 over (Nb₂O₅), so whether a level near an edge is in a real film's gap isn't settled.", "check_against_measurements": "In HSE06, eleven vertical levels in amorphous oxides were 0.9 eV from measured absorption, photoemission and detrapping energies (root mean square), which misses our bar of 0.6, though an absorption also has the attraction that these leave out. The error in a change was 1.2 eV, against 2.1 for predicting none. HSE06's thermodynamic levels in two silicate glasses failed against redox potentials in melts: under 80% of pairs were in order, and changes were worse than predicting none. A melt compensates each charge and these cells don't, and the errors follow the defect's charge, by about 1 eV for each unit.", "definitions": "A level is the Fermi level at which two relaxed charges are equal in energy, whatever barrier lies between them. A vertical level keeps the atoms of its first charge, and has no attraction between electron and hole. Each method's edges are its own highest filled and lowest empty levels of the same cell with nothing added. They can be tail states, and they and the film's own traps can lie on the miscoordinated atoms that a fast quench leaves. U is the level at which a charge gains an electron less that at which it loses one. It is given only at sites where every carrier is on or beside the defect, and the spin on the P changes in both steps with no bond between anions made or broken, so its mean needn't be the difference of the mean levels. A carrier counts as spread if under about half of it lies in a sphere of 15 atoms' volume. So small a cell can't hold a shallow, hydrogen-like state. A state with no unpaired electron is spin-restricted. Each method has its own state of each charge, which is the lowest that it found, except that one with a spread carrier has to be 0.7 eV lower to count, and one with a carrier trapped elsewhere 0.5 eV. Charges that weren't tried can be lower, as the film itself can trap further carriers. A bond is any contact within 0.45 Å of the covalent radii's sum that no third atom bridges at over 80°. Formation energies have the Fermi level at the method's own valence edge, and exchange atoms with black P and hcp Hf. They leave out what the glass itself gained, where undoing the defect shows a gain. If the P held all the change, its formal valence would be the charge plus 4. An atom's spin or share is that in its Voronoi cell.", "charges_tried": ["+1", "0", "−1"], "site": "2 of 6", "place_angstrom": [2.91, 9.06, 1.54], "bonds_of_the_Hf_that_was_there_in_r2scan": "O at 1.98, O at 2.00, O at 2.01, O at 2.07, O at 2.15, O at 2.36 Å", "the_host_cells_atoms_by_number_of_bonds_in_r2scan": {"Hf": {"5": 3, "6": 8, "7": 5, "8": 2}, "O": {"2": 35, "3": 32, "4": 5}, "Si": {"4": 18}}, "structure_before_relaxing_made_from_the_r2scan_host": {"lattice_angstrom": [[11.216, -0.168, -0.146], [-0.168, 11.274, -0.493], [-0.139, -0.49, 11.715]], "positions_angstrom": {"Hf1": [1.93, 1.25, 8.39], "Hf2": [10.09, 8.39, 4.92], "Hf3": [0.16, 4.84, 1.02], "Hf4": [9.53, 5.81, 10.0], "Hf5": [2.87, 10.13, 9.76], "Hf6": [6.29, 4.38, 2.33], "Hf7": [3.73, 6.86, 9.02], "Hf8": [10.75, 9.46, 1.72], "Hf9": [5.75, 0.67, 1.84], "Hf10": [1.45, 8.65, 7.02], "Hf11": [9.83, 2.53, 3.53], "Hf12": [9.43, 9.12, 8.58], "Hf13": [6.83, 5.53, 8.17], "Hf14": [1.08, 7.36, 10.75], "Hf15": [6.08, 7.21, 0.32], "Hf16": [0.97, 0.13, 5.03], "Hf17": [6.47, 8.53, 9.3], "O18": [9.74, 5.62, 2.14], "O19": [7.27, 0.01, 6.18], "O20": [1.06, 9.47, 5.3], "O21": [1.35, 10.7, 2.19], "O22": [5.61, 6.73, 10.04], "O23": [9.31, 8.12, 2.23], "O24": [11.22, 6.27, -0.28], "O25": [7.49, 9.39, 7.6], "O26": [4.58, 8.04, 1.12], "O27": [2.6, 1.83, 1.89], "O28": [9.45, 2.21, 8.17], "O29": [4.78, 4.81, 3.42], "O30": [7.71, 4.03, 3.76], "O31": [6.89, 4.81, 6.34], "O32": [3.09, 2.79, 7.92], "O33": [0.94, 1.02, 6.74], "O34": [7.64, 3.45, 0.33], "O35": [2.51, 5.75, 4.5], "O36": [10.19, -0.3, 8.95], "O37": [7.93, 9.89, 9.94], "O38": [8.47, 1.25, 4.09], "O39": [7.17, 4.47, 9.86], "O40": [9.7, 3.88, 11.03], "O41": [3.83, 0.64, 9.33], "O42": [7.16, 6.43, 2.04], "O43": [5.62, 9.14, 5.75], "O44": [0.48, 1.97, 9.48], "O45": [6.55, 2.37, 5.43], "O46": [9.89, 2.95, 1.48], "O47": [4.76, 4.96, 8.35], "O48": [11.25, 4.01, 7.08], "O49": [0.69, 6.78, 6.68], "O50": [2.0, 0.77, -0.49], "O51": [8.05, 7.11, 8.97], "O52": [5.71, 2.35, 10.27], "O53": [11.26, 1.35, 3.76], "O54": [1.95, -0.84, 8.53], "O55": [7.51, 0.28, 1.08], "O56": [3.42, 7.96, 6.87], "O57": [9.55, 10.2, 0.39], "O58": [0.28, 7.05, 3.86], "O59": [8.51, 6.8, -0.02], "O60": [8.97, 4.82, 8.13], "O61": [2.76, 0.8, 4.42], "O62": [4.92, 6.66, 5.15], "O63": [4.0, 4.26, 5.93], "O64": [10.4, 7.92, 9.88], "O65": [4.52, 8.95, 9.31], "O66": [2.79, 6.28, 10.58], "O67": [2.41, 8.95, 11.32], "O68": [0.91, 8.43, 1.08], "O69": [9.02, 3.35, 5.86], "O70": [3.8, 10.9, 1.83], "O71": [0.2, 5.91, 9.16], "O72": [5.77, 7.29, 7.58], "O73": [6.1, 0.27, 3.76], "O74": [1.98, 8.13, 9.0], "O75": [10.45, 9.96, 3.64], "O76": [1.57, 5.7, 2.08], "O77": [9.32, 1.36, 10.7], "O78": [4.89, 0.57, -0.14], "O79": [2.42, 5.34, 7.86], "O80": [9.3, 6.49, 4.73], "O81": [10.82, 4.25, 3.93], "O82": [3.54, 2.85, -0.38], "O83": [6.97, 9.04, -0.13], "O84": [8.25, 8.99, 5.14], "O85": [5.72, 2.57, 1.97], "O86": [-0.79, 8.85, 7.06], "O87": [5.74, 5.06, 0.31], "O88": [2.63, 7.98, 3.17], "O89": [1.11, 3.29, 0.37], "Si90": [7.08, 0.92, 4.85], "Si91": [2.23, 2.15, 0.32], "Si92": [10.29, 5.73, 3.76], "Si93": [9.19, 3.06, 0.0], "Si94": [7.47, 3.69, 5.36], "Si95": [4.91, 7.8, 6.26], "Si96": [8.21, -0.95, 0.35], "Si97": [8.7, 6.79, 1.59], "Si98": [3.6, 4.21, 7.48], "Si99": [6.42, 3.61, 10.97], "Si100": [4.05, 5.35, 4.75], "Si101": [7.13, 9.71, 6.02], "Si102": [10.17, 1.27, 9.29], "Si103": [1.81, 6.64, 3.36], "Si104": [4.61, 1.87, -1.09], "Si105": [2.7, 0.56, 2.85], "Si106": [0.77, 5.55, 7.69], "Si107": [9.69, 3.58, 7.34], "P108": [2.91, 9.06, 1.54]}}, "gap_in_hse06_ev": 6.01, "gap_in_r2scan_ev": 4.84, "levels": [{"charges": "+1/0", "above_valence_edge_in_hse06_ev": 5.34, "below_conduction_edge_in_hse06_ev": 0.67, "above_valence_edge_in_r2scan_ev": 4.4}, {"charges": "0/−1", "above_valence_edge_in_hse06_ev": 3.14, "below_conduction_edge_in_hse06_ev": 2.87, "above_valence_edge_in_r2scan_ev": 2.34}, {"charges": "+1/−1", "above_valence_edge_in_hse06_ev": 4.24, "below_conduction_edge_in_hse06_ev": 1.77, "above_valence_edge_in_r2scan_ev": 3.37}], "vertical_levels": [{"from_charge": "0", "to_charge": "+1", "above_valence_edge_in_hse06_ev": 1.68, "below_conduction_edge_in_hse06_ev": 4.33}, {"from_charge": "0", "to_charge": "−1", "above_valence_edge_in_hse06_ev": 5.84, "below_conduction_edge_in_hse06_ev": 0.17}], "u_by_charge_in_hse06_ev": {"0": -2.2}, "states_in_hse06": [{"charge": "+1", "unpaired_electrons": 0, "lowest_of_the_charges_tried_at_fermi_levels": "below 4.24 eV", "formation_energy_in_r2scan_ev": 2.36, "correction_included_in_hse06_ev": -0.06, "bonds_of_the_added_P": "O at 1.51, O at 1.51, O at 1.54, O at 1.58 Å", "unpaired_electrons_tried_in_either_method": [0], "starts": {"HSE06": 1, "r²SCAN": 9}, "largest_force_ev_per_angstrom": 0.035, "relaxed_positions_of_atoms_that_moved_over_0.15_angstrom": {"Hf3": [0.17, 4.68, 1.08], "Hf8": [10.59, 9.6, 1.68], "Hf9": [5.56, 0.77, 1.86], "Hf14": [1.01, 7.28, 10.86], "Hf15": [6.26, 7.16, 0.23], "O21": [1.09, 10.89, 2.19], "O24": [11.23, 6.12, -0.3], "O26": [4.78, 8.14, 1.22], "O27": [3.14, 1.42, 1.95], "O32": [3.14, 2.8, 7.77], "O35": [2.74, 6.26, 4.14], "O43": [5.56, 9.24, 5.86], "O50": [2.02, 0.56, -0.25], "O53": [11.25, 1.48, 3.97], "O55": [7.25, 0.28, 1.05], "O57": [9.38, 10.39, 0.4], "O58": [0.43, 7.2, 3.54], "O61": [2.83, 0.42, 4.48], "O62": [5.01, 6.78, 5.17], "O63": [3.76, 4.49, 5.81], "O67": [2.72, 8.7, 11.7], "O68": [0.47, 8.61, 0.8], "O70": [3.78, 10.35, 1.93], "O73": [5.97, 0.37, 3.75], "O74": [1.95, 8.23, 9.2], "O76": [1.71, 5.76, 1.77], "O80": [9.58, 6.47, 4.67], "O81": [11.05, 4.33, 3.56], "O88": [2.62, 8.22, 2.38], "O89": [1.18, 3.0, 0.86], "Si91": [2.33, 1.94, 0.55], "Si92": [10.51, 5.83, 3.57], "Si96": [8.07, -0.87, 0.32], "Si100": [4.1, 5.56, 4.65], "Si103": [1.9, 6.82, 2.91], "Si105": [2.71, 0.19, 2.92], "P108": [3.49, 8.92, 1.33]}}, {"charge": "0", "unpaired_electrons": 1, "carriers": "on or beside the defect", "formation_energy_in_r2scan_ev": 6.76, "bonds_of_the_added_P": "O at 1.57, O at 1.59, O at 1.61, O at 1.80 Å", "atoms_with_most_spin": [{"atom": "P108", "spin": 0.51}, {"atom": "O26", "spin": 0.16, "from_the_added_atom_angstrom": 1.6, "bonds": "P at 1.61, Hf at 1.94 Å"}, {"atom": "O70", "spin": 0.16, "from_the_added_atom_angstrom": 1.8, "bonds": "Si at 1.66, P at 1.80, Hf at 2.19 Å"}], "unpaired_electrons_tried_in_either_method": [1], "starts": {"HSE06": 1, "r²SCAN": 17}, "largest_force_ev_per_angstrom": 0.014, "relaxed_positions_of_atoms_that_moved_over_0.15_angstrom": {"Hf8": [10.57, 9.6, 1.71], "Hf9": [5.5, 0.65, 1.94], "Hf11": [9.8, 2.7, 3.61], "Hf14": [1.06, 7.34, 10.89], "Hf15": [6.2, 7.02, 0.18], "O18": [9.81, 5.76, 2.03], "O19": [7.42, -0.02, 6.08], "O21": [0.9, 11.07, 2.2], "O23": [9.13, 8.21, 2.22], "O26": [4.55, 7.6, 1.03], "O27": [2.88, 1.69, 1.95], "O32": [3.15, 2.8, 7.72], "O35": [2.75, 6.33, 4.08], "O38": [8.43, 1.33, 3.96], "O43": [5.59, 9.26, 5.85], "O47": [4.74, 4.99, 8.19], "O50": [2.01, 0.63, -0.3], "O53": [11.19, 1.6, 4.12], "O55": [7.19, 0.18, 1.11], "O57": [9.33, 10.33, 0.41], "O58": [0.47, 7.31, 3.5], "O61": [2.7, 0.59, 4.43], "O62": [5.01, 6.8, 5.14], "O63": [3.72, 4.53, 5.75], "O67": [2.79, 8.71, 11.67], "O68": [0.52, 8.66, 0.84], "O70": [3.6, 10.66, 1.85], "O74": [1.95, 8.24, 9.2], "O75": [10.34, 9.99, 3.75], "O76": [1.73, 5.91, 1.71], "O80": [9.65, 6.49, 4.66], "O81": [11.12, 4.41, 3.5], "O84": [8.22, 8.83, 5.25], "O88": [2.72, 8.39, 2.41], "O89": [1.14, 3.15, 0.61], "Si91": [2.28, 2.05, 0.45], "Si92": [10.58, 5.91, 3.53], "Si96": [8.0, -0.96, 0.37], "Si98": [3.54, 4.28, 7.34], "Si100": [4.08, 5.6, 4.6], "Si103": [1.97, 6.99, 2.85], "Si105": [2.55, 0.38, 2.86], "P108": [3.71, 8.95, 1.29]}}, {"charge": "−1", "unpaired_electrons": 0, "carriers": "on or beside the defect", "lowest_of_the_charges_tried_at_fermi_levels": "above 4.24 eV", "formation_energy_in_r2scan_ev": 9.1, "correction_included_in_hse06_ev": 0.36, "bonds_of_the_added_P": "O at 1.59, O at 1.62, O at 1.72 Å", "other_minima": [{"uncorrected_energy_over_this_in_hse06_ev": 0.11, "unpaired_electrons": 0}], "unpaired_electrons_tried_in_either_method": [0, 2], "starts": {"HSE06": 2, "r²SCAN": 29}, "largest_force_ev_per_angstrom": 0.016, "relaxed_positions_of_atoms_that_moved_over_0.15_angstrom": {"Hf8": [10.52, 9.53, 1.75], "Hf9": [5.45, 0.67, 1.83], "Hf14": [1.1, 7.54, 10.97], "O18": [9.84, 5.73, 2.07], "O19": [7.34, -0.06, 6.04], "O21": [0.93, 10.91, 2.08], "O23": [9.06, 8.18, 2.32], "O24": [11.38, 6.13, -0.41], "O26": [4.78, 8.01, 1.38], "O27": [3.04, 1.3, 1.71], "O33": [1.11, 0.92, 6.77], "O35": [2.68, 6.17, 4.3], "O38": [8.41, 1.28, 3.95], "O50": [2.0, 0.94, -0.75], "O53": [11.23, 1.48, 4.05], "O55": [7.18, 0.25, 1.05], "O57": [9.32, 10.35, 0.45], "O58": [0.38, 7.2, 3.71], "O61": [2.79, 0.37, 4.25], "O63": [3.77, 4.4, 5.87], "O66": [2.85, 6.41, 10.76], "O67": [2.11, 9.2, 11.37], "O68": [0.36, 8.41, 1.05], "O70": [3.76, 10.29, 1.83], "O71": [0.06, 5.96, 9.02], "O76": [1.65, 5.8, 1.95], "O78": [4.8, 0.47, -0.23], "O80": [9.47, 6.47, 4.7], "O81": [10.95, 4.32, 3.77], "O84": [8.3, 8.86, 5.25], "O88": [2.65, 8.23, 2.65], "O89": [1.29, 3.16, 0.72], "Si91": [2.38, 2.06, 0.34], "Si92": [10.45, 5.82, 3.66], "Si96": [8.02, -0.9, 0.35], "Si103": [1.88, 6.87, 3.09], "Si105": [2.63, 0.04, 2.69], "P108": [4.16, 8.81, 2.61]}}]}